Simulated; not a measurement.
{"formula": "YbBrCl2", "space_group": "C2/m", "property": "magnetic ground state among collinear orders", "method": {"name": "r²SCAN+rVV10", "program": "dft", "known_error": "On compounds of Ce, Yb and the actinides in our tests, it told rightly whether a magnet has a net moment or is an antiferromagnet in 29 of 41, and gave moments to 30 of 43 that have no magnetic order. Its competing phases and elements may have used any of our builds. Put on one zero, their energies agreed within 0.13 meV per atom in nine of ten, but about one magnetic run in fifty ended in another state."}, "notes": ["The moments are spins alone, and a site's is that within a sphere whose radius is about 0.4 of its atom's shortest bond.", "The values with spin–orbit coupling rest on a further run, with no atom moved and the spins started along c. All the others leave it out.", "r²SCAN binds trivalent Yb too weakly, by about 0.6 eV for each Yb atom beyond its usual error, and divalent YbCl₂ by 0.4, in our tests against measurement. It also puts Yb's filled 4f levels too high, which narrows the gap of a compound of divalent Yb or closes it.", "Beside the open 4f shell of trivalent Ce, Eu or Yb, the gap in r²SCAN+rVV10 usually opens at the 4f levels, and was 4 to 8 times too narrow in our tests on five oxides."], "caution": "Some of these results are doubtful; see the notes after them.", "values": {"magnetic_order": "antiferromagnetic", "kind_of_order_is_decided_in_this_method": true, "net_moment_μB_per_formula_unit": 0.0, "site_moments_μB": {"Yb": [0.84, -0.84]}, "with_spin_orbit": {"sizes_of_spin_moments_μB": {"Yb": 0.77}}, "without_it_on_the_same_k_points": {"sizes_of_spin_moments_μB": {"Yb": 0.84}}, "list_of_orders": [{"order": "spins opposed in all of the Yb–Yb pairs at 3.89 Å, all at 4.06 Å and all at 6.28 Å", "energy_meV_per_magnetic_atom": -5.9}, {"order": "the ground state's order (spins opposed in all of the Yb–Yb pairs at 3.89 Å, all at 4.06 Å and none at 6.28 Å)", "energy_meV_per_magnetic_atom": -5.9}, {"order": "spins opposed in half of the Yb–Yb pairs at 3.89 Å, all at 4.06 Å and none at 6.28 Å", "energy_meV_per_magnetic_atom": -4.8}, {"order": "spins opposed in half of the Yb–Yb pairs at 3.89 Å, all at 4.06 Å and all at 6.28 Å", "energy_meV_per_magnetic_atom": -4.5}, {"order": "parallel spins", "energy_meV_per_magnetic_atom": 0}]}, "structure": {"cell": {"a": 6.732, "b": 12.005, "c": 6.282, "beta": 109.72}, "sites": [["Yb", "4g", 0, 0.1692, 0], ["Br", "4i", 0.2383, 0, 0.2605], ["Cl", "8j", 0.2481, 0.1787, 0.76]], "relaxed_in": "r²SCAN+rVV10", "starting_structure": "a guess, made by putting other elements into another crystal's structure, and relaxing or resizing it with learned potentials"}, "ground_state": {"method": "r²SCAN+rVV10", "program": "dft", "energy_above_hull_meV_per_atom": 0}, "notes_on_the_results": {"notes": ["By their coarse meshes of k-points, the list's energies can be several meV off.", "Learned potentials relaxed some other structures of this formula and put them higher, and DFT didn't calculate them, so one may still be lower.", "Spins are opposed in all of the Yb–Yb pairs at 3.88 Å and in all at 4.06 Å. The spins form alternating (010) layers, 1.9 to 4.1 Å apart.", "This is the lowest state found from 18 collinear starts. The list's distances and energies, per Yb, are from rougher runs with fewer k-points, on the structure relaxed from parallel spins. With the two compared states relaxed and with the full k-points, this state lies 5.9 meV per Yb below parallel spins. The list leaves out further states, from −3.3 up."]}}